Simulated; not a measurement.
{"formula": "Ta2Pd8Al", "space_group": "Immm", "property": "Bader charges", "method": {"name": "r²SCAN, with Bader's analysis of the density", "program": "our DFT code", "known_error": "In our tests on over 100 crystals, our DFT code's and VASP's mean charges of an element differed by 0.01 e in the median, and by about 0.3 e at most, in perchlorates, where our DFT code's match a calculation with all the electrons."}, "notes": ["Sites are numbered by element in the order of the structure's list, and are given only where an element's atoms differ by 0.05 e or more.", "A Bader charge is not an oxidation state: in a salt it's usually smaller, and in an alloy it also counts how the atoms share the space.", "Our own script averages the atoms' charges, and gives any maximum of the density on a bond between two like atoms of a non-metal or metalloid to those atoms.", "Electrons between the atoms, as in an electride, count as an atom's unless the density has a maximum there.", "The values leave out spin–orbit coupling."], "values": {"mean_charges_e": {"Ta": 1.6, "Pd": -0.65, "Al": 1.97}, "charges_of_unlike_sites_e": {"Pd1": -0.55, "Pd2": -0.47, "Pd3": -0.78}, "mean_basin_volumes_Å3": {"Ta": 13.1, "Pd": 17.3, "Al": 5.6}}, "structure": {"cell": {"a": 4.516, "b": 5.664, "c": 13.32}, "sites": [["Ta", "4i", 0, 0, 0.1886], ["Pd", "4g", 0, 0.243, 0], ["Pd", "4j", 0.5, 0, 0.3178], ["Pd", "8l", 0, 0.2631, 0.3611], ["Al", "2c", 0.5, 0.5, 0]], "relaxed_in": "r²SCAN", "starting_structure": "a calculated one from the Alexandria database"}, "ground_state": {"method": "r²SCAN", "program": "our DFT code", "energy_above_hull_meV_per_atom": 95, "magnetic_order": "none"}, "run_times": {"this_property": ["Our DFT code, r²SCAN single point with Bader charges (11 atoms, 540 k-points): 63 s on 4 vCPUs (Intel Xeon)."]}}